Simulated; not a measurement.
{"formula": "Na2AuSb", "space_group": "Cmcm", "property": "point defect", "of": {"defect": "Cr on Na's site"}, "method": {"name": "HSE06 supercell at one k-point, with the atoms held where r²SCAN+rVV10 left them after a search in PBEsol, and corrected for its size", "program": "VASP 6.6.1, with our DFT code for the band gap and the permittivities, and pydefect 0.10.1 for the correction", "known_error": "Twelve levels of V to Ni in five semiconductors, none an oxide or halide, lay 0.2 eV too near the valence band on average and up to 0.75."}, "notes": ["Charges from +5 to −3 were calculated, in a supercell of 48 atoms whose images lie 10.9 Å apart. There, at one mean-value k-point, away from Γ, VASP relaxed 51 defect structures with PBEsol, and then, with r²SCAN+rVV10, the best at each charge that the defect held. A relaxation stops, often at its first step in the second functional, once it is predicted to gain under 4 meV more in the first or 8 meV in the second, and that gain is counted. One that runs out of steps may have up to 50 meV left. The size correction (after Kumagai and Oba) uses a static permittivity of 11 to 29 by axis.", "Where Cr has a partly filled d or f shell, its levels are less sure, since its structures and spins come from semilocal functionals, and a hybrid too can misplace such a shell.", "Only the nearest neighbours are listed, so longer bonds may be left out.", "The remaining notes are on the crystal's structure and ground state.", "Without spin–orbit coupling, a narrow gap in r²SCAN+rVV10 of a compound of Sb, Te, Hg or Tl can be too wide as well as too narrow.", "With spin–orbit coupling a gap in r²SCAN+rVV10 is usually too narrow, so it needn't be nearer the real one than the gap without."], "values": {"host_band_gap_eV": 0.67, "stable_charges": [1, 0], "transition_levels": [{"charges": "+1/0", "above_valence_band_eV": 0.15, "below_conduction_band_eV": 0.52}]}, "structure": {"cell": {"a": 9.181, "b": 7.519, "c": 5.82}, "sites": [["Na", "8g", 0.1784, 0.3365, 0.25], ["Au", "4a", 0, 0, 0], ["Sb", "4c", 0, 0.7019, 0.25]], "relaxed_in": "r²SCAN+rVV10", "starting_structure": "a measured one from the Crystallography Open Database"}, "ground_state": {"method": "r²SCAN+rVV10", "program": "our DFT code", "energy_above_hull_meV_per_atom": 0, "magnetic_order": "none"}, "notes_on_the_results": {"notes": ["VASP then ran HSE06 on six of the defect's structures and on the perfect cell, with the atoms held. Those are the states that were stable in r²SCAN or might become so, with any other spin that lay lowest in PBEsol but that neither of the two could hold, and the hybrid hasn't tested any other charge. The valence-band top is the perfect cell's highest level, moved by r²SCAN's step from its k-point to the true top, and the gap of 0.7 eV is HSE06's by our DFT code. These values leave out spin–orbit coupling, which narrows the ground state's gap by 0.15 eV.", "As the Fermi level rises through the gap, the defect's charge goes from +1 to 0. (+1/0) lies 0.15 eV above the valence-band top and 0.52 eV below the conduction-band bottom. No negative state was found to be stable in the gap.", "Counting from the valence-band top, the study from r²SCAN+rVV10's energies, in the same gap, has (+1/0) at 0.23 eV.", "At a charge of +1, with four unpaired electrons and 93% of the atoms' spin on one Cr, it has 4 Sb at 2.96 to 3.13 Å, 3 Na at 3.20 to 3.59 Å and 4 Au at 3.28 to 3.61 Å, where Na had 4 Sb at 3.12 to 3.35 Å, 3 Na at 3.28 to 3.45 Å and 4 Au at 3.35 to 3.51 Å. At a charge of 0, with five unpaired electrons and 96% of the atoms' spin on one Cr, it has 4 Sb at 3.00 to 3.23 Å, 4 Au at 3.10 to 3.71 Å and 3 Na at 3.19 to 3.47 Å, where Na had 4 Sb at 3.12 to 3.35 Å, 3 Na at 3.28 to 3.45 Å and 4 Au at 3.35 to 3.51 Å.", "In HSE06 some of the charge is in a band at a charge of +5, −2 and −3, so those are left out."]}, "run_times": {"this_property": ["Our DFT code, r²SCAN single point, 2 runs (8 atoms): 9 s (48 k-points) and 17 s (192 k-points) on 4 vCPUs (Intel Xeon).", "Our DFT code, r²SCAN single point with band energies, 2 runs (8 atoms, 120 k-points): 19 s (bands at 64 k-points) and 23 s (bands at 118 k-points) on 4 vCPUs (AMD EPYC).", "Our DFT code, HSE06 single point with band energies (8 atoms, 105 k-points, bands at 7 k-points): 1.9 min on 16 vCPUs (AMD EPYC).", "Our DFT code, r²SCAN single point with band energies (8 atoms, 108 k-points, bands at 4 k-points): 11 s on 4 vCPUs (AMD EPYC).", "Our DFT code, r²SCAN DFPT Γ-point phonons, permittivity and Born charges with their ground state (8 atoms, 192 k-points, 1,200-point k-mesh for the density and further k-points of its own for the field's response): 1.8 min on 16 vCPUs (AMD EPYC).", "pydefect, finite-size charge corrections, 65 runs: 2 to 5 s each on 4 vCPUs, summing to 3.1 min.", "Its runs, timed or not, include those on the perfect crystal, and the semilocal search for the defect's structures."]}}